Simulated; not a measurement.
{"formula": "PaI5Br", "space_group": "Imm2", "property": "a calculation that gave no result", "of": {"calculation": "the spins' linear response", "settings": {"transition": "Curie", "functional": "r2SCAN"}}, "method": {"name": "the spins' linear response, for the crystal as relaxed in r²SCAN+rVV10", "program": "dft"}, "notes": ["The remaining notes are on the crystal's structure and ground state.", "Few compounds of Pa have been made, so a missing competing phase is likelier than usual.", "Without a U, r²SCAN+rVV10 can turn an insulating oxide or halide with moments into a metal.", "r²SCAN+rVV10 can give a metal moments that are too large, or that the real one lacks, and can choose the wrong order."], "caution": "The crystal's structure or ground state is in some doubt; see the notes after the results.", "structure": {"cell": {"a": 5.934, "b": 11.735, "c": 9.556}, "sites": [["Pa", "2a", 0, 0, 0], ["I", "2a", 0, 0, 0.3042], ["I", "4c", 0.2505, 0, 0.7142], ["I", "4d", 0, 0.2452, 0.9792], ["Br", "2b", 0, 0.5, 0.5619]], "relaxed_in": "r²SCAN+rVV10", "starting_structure": "a calculated one from the Alexandria database"}, "ground_state": {"method": "r²SCAN+rVV10", "program": "dft", "energy_above_hull_meV_per_atom": 104, "magnetic_order": "ferromagnetic", "kind_of_order_is_decided_in_this_method": false}, "notes_on_the_results": {"notes": ["The calculation in r²SCAN gave no ordering temperature. The response couldn't be completed, as happens where a moment dies on the finer mesh or the state is unstable, so there are no values.", "The remaining notes are on the crystal's structure and ground state.", "The magnetic order is undecided, since no order with opposed spins was tried.", "The moments vanish in a run with spin–orbit coupling, so the magnetic order that is given may exist only without it."]}, "run_times": {"this_calculation": ["r²SCAN single point (7 atoms, 45 k-points, spin-polarised, light settings): 7 s on 4 vCPUs (AMD EPYC).", "r²SCAN single point with exchange couplings, stopped by an error (7 atoms, 360 k-points, spin-polarised): 38 s on 32 vCPUs (AMD EPYC).", "Together these used 21 vCPU-minutes."]}}